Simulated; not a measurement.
{"formula": "ZrRhPtZn", "space_group": "I-4m2", "property": "Bader charges", "method": {"name": "r²SCAN, with Bader's analysis of the density", "program": "our DFT code", "known_error": "In our tests on over 100 crystals, our DFT code's and VASP's mean charges of an element differed by 0.01 e in the median, and by about 0.3 e at most, in perchlorates, where our DFT code's match a calculation with all the electrons."}, "notes": ["A Bader charge is not an oxidation state: in a salt it's usually smaller, and in an alloy it also counts how the atoms share the space.", "Our own script averages the atoms' charges, and gives any maximum of the density on a bond between two like atoms of a non-metal or metalloid to those atoms.", "Electrons between the atoms, as in an electride, count as an atom's unless the density has a maximum there.", "The values leave out spin–orbit coupling."], "structure": {"cell": {"a": 4.157, "c": 7.306}, "sites": [["Zr", "2a", 0, 0, 0], ["Rh", "2c", 0, 0.5, 0.25], ["Pt", "2d", 0, 0.5, 0.75], ["Zn", "2b", 0, 0, 0.5]], "relaxed_in": "r²SCAN", "starting_structure": "a calculated one from the Alexandria database"}, "values": {"mean_charges_e": {"Zr": 1.78, "Rh": -0.78, "Pt": -1.27, "Zn": 0.27}, "mean_basin_volumes_Å3": {"Zr": 12.1, "Rh": 18.0, "Pt": 20.8, "Zn": 12.2}}, "ground_state": {"method": "r²SCAN", "program": "our DFT code", "energy_above_hull_meV_per_atom": 4, "magnetic_order": "none"}, "run_times": {"this_property": ["Our DFT code, r²SCAN single point with Bader charges (4 atoms, 3,456 k-points): 28 s on 4 vCPUs (AMD EPYC)."]}}